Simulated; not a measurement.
{"formula": "CdTe", "space_group": "F-43m", "property": "the optical frequencies, with the atoms that move in each", "method": {"name": "lattice dynamics at Γ, starting from the crystal as relaxed in rVV10", "program": "VASP 6.6.1", "run_in": "rVV10", "as_run": ["VASP calculated the vibrations at Γ from displacements in rVV10, for the relaxed crystal."], "in_general": "The harmonic frequencies at the zone centre of the primitive cell are calculated in the ground state's own method and magnetic order, for a metal or an insulator. They leave out the longitudinal shift, anharmonicity and the rest of the zone, so they can't show that a crystal is stable. Against 15 or more crystals' measurements, r²SCAN's and HSE06's highest frequency was typically 2 or 3% off, more if soft. Our DFT code gives the force constants, or VASP the forces on displaced atoms, from which our own scripts take them. The scripts impose the crystal's symmetry and the acoustic sum rule, and find the modes."}, "notes": ["VASP calculated the vibrations at Γ from displacements in rVV10, for the relaxed crystal."], "structure": {"cell": {"a": 6.63}, "sites": [["Cd", "4a", 0, 0, 0], ["Te", "4c", 0.25, 0.25, 0.25]], "relaxed_in": "rVV10", "starting_structure": "a measured one from the Crystallography Open Database"}, "values": {"lowest_optical_vibration_at_Γ_in_cm⁻¹": 133, "highest_vibration_at_Γ_without_the_longitudinal_shift_in_cm⁻¹": 133}, "notes_on_the_results": {"notes": ["Optical vibrations at Γ in cm⁻¹: 133 (×3). Its kinetic energy is 53% Cd and 47% Te. In a polar crystal these are the transverse frequencies.", "Each element's frequency in cm⁻¹, if one of its atoms moved in every primitive cell, all in step, with the other atoms held, as a root mean square over sites and directions: Cd 97 and Te 91. The root mean square of all the frequencies at Γ, with the three acoustic ones as zero, is 94 cm⁻¹."]}, "run_times": {"this_calculation": ["VASP, rVV10 forces in one displaced cell for Γ phonons, 2 runs (2 atoms, 8×8×8 k-mesh): 32 to 43 s each on 16 vCPUs."]}}